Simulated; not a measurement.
{"formula": "K6Na2MnW6O24·12H2O", "space_group": "R-3m", "property": "band gap and magnetic moments under pressure", "method": {"name": "r²SCAN+U (U = 1.7 eV on Mn and 3 eV on W), from cells of slightly less and more volume with the shape and atoms relaxed, at 0 K", "program": "dft", "known_error": "In our tests of r²SCAN on nine mostly stiff crystals without moments, the gap's dE/d ln V was on average 1.0 eV from the measured one and its dE/dP 7 meV per GPa, though a soft crystal's error per GPa can be many times that, and those tests say nothing of a magnet's slopes."}, "notes": ["The slopes leave out spin–orbit coupling, which can change them.", "The remaining notes are on the crystal's structure and ground state.", "In our tests on oxides, the gap in r²SCAN with a U missed measured ones by 0.5 eV on average, and was about as often too wide as too narrow.", "r²SCAN+U can choose the wrong magnetic order, or give one to a crystal that really has none."], "caution": "The crystal's structure or ground state is in some doubt; see the notes after the results.", "values": {"gap_slope_with_pressure_meV_per_GPa": 46.7, "gap_slope_with_log_volume_eV": -1.69, "least_direct_gap_slope_with_log_volume_eV": -1.75, "log_moment_slope_with_log_volume": null, "hydrostatic_bulk_modulus_GPa": 36.3}, "structure": {"cell": {"a": 13.043, "c": 18.267}, "sites": [["K", "18h", 0.1443, 0.8557, 0.1882], ["Na", "6c", 0, 0, 0.2661], ["Mn", "3a", 0, 0, 0], ["W", "18f", 0.2449, 0, 0], ["O", "18h", 0.0746, 0.9254, 0.0517], ["O", "18h", 0.0904, 0.9096, 0.33], ["O", "18h", 0.0884, 0.9116, 0.804], ["O", "18h", 0.1447, 0.8553, 0.945], ["O", "36i", 0.0226, 0.3895, 0.2656], ["H", "18h", 0.0985, 0.9015, 0.8556], ["H", "18h", 0.1261, 0.8739, 0.7774], ["H", "36i", 0.0442, 0.2077, 0.3575]], "relaxed_in": "r²SCAN+U (U = 1.7 eV on Mn and 3 eV on W)", "starting_structure": "a measured one from the Crystallography Open Database"}, "ground_state": {"method": "r²SCAN+U", "program": "dft", "energy_above_hull_meV_per_atom": 0, "band_gap_eV": 2.95, "band_gap_with_spin_orbit_eV": 2.94, "magnetic_order": "ferromagnetic", "kind_of_order_is_decided_in_this_method": false}, "notes_on_the_results": {"notes": ["With 2% less and more volume (steps of 0.02 in ln V), and the shape and atoms relaxed, in the same magnetic order, the pressure changes by +0.77 and −0.68 GPa, which is a bulk modulus of 36.3 GPa. Each 1% of volume changes a by 0.26% and c by 0.47%.", "The r²SCAN+U gap changes by +35 meV when squeezed and by −32 meV when stretched, so dE/d ln V is −1.69 eV and dE/dP is 46.7 meV per GPa.", "The least direct gap changes by +37 meV when squeezed and by −33 meV when stretched, so its dE/d ln V is −1.75 eV and its dE/dP is 48.2 meV per GPa.", "The moments are too weak for a slope, at 0.049 μB per atom. From the squeezed cell to the stretched one, the integral of the spin density's size is 0.049, 0.049 and 0.049 μB per atom.", "The remaining notes are on the crystal's structure and ground state.", "The magnetic order is undecided, since the lowest states are too close to rank with confidence. The spins lie 9.7 Å or more apart and hardly couple, so they would be paramagnetic at all but the lowest temperatures."]}, "run_times": {"this_property": ["r²SCAN+U relaxation in a fixed cell, 5 runs (75 atoms, 50 k-points, spin-polarised): from 87 s (6 steps) to 3.1 min (7 steps) on 16 vCPUs, summing to 10 min.", "r²SCAN+U single point with band energies, 3 runs (75 atoms, 50 k-points, bands at 23 k-points, spin-polarised): 46 s to 2.4 min each on 16 vCPUs (Intel Xeon), summing to 5.6 min.", "Together these used 4.2 vCPU-hours."]}}